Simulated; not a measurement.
{"subject": "A step of wet etching: the Si–P bond of Si(OH)₃–PH₂, attacked in water by F⁻, with 3 further water molecules", "context": "The cluster is a free molecule that stands for one site of phosphorus-doped silicon, with no lattice to hold it. The etchant is met in ammonium fluoride and buffered HF. Clusters and etchants are crossed systematically, so this needn't be a workable etch, and one step's rate isn't a film's etch rate.", "cluster_smiles": "O[Si:1](O)(O)[PH2:2]", "etchant_smiles": "[F-:3]", "numbered_atoms": "1 is the centre, 2 leaves it, and 3 or an atom like it attacks. Protons on N, O, S and halogens are free to move, so the names are of the starting forms.", "total_charge": -1, "method": {"search": "A learned potential (OrbMol-v2), with a correction for the solvent that we fitted to DFT, searched at random for the complexes, intermediates and saddles, with protons passing directly or by way of the other molecules. It kept only paths on which the named etchant breaks the named bond, though a water may bind the centre too, and which leave the cluster's other bonds whole. So an attack by another of the molecules, on another bond or on a capping group may be faster. Most of that search ran on a quicker network that we taught to copy the potential, which then refined the lowest. All structures are closed shells, so no path by way of radicals, or of the solid's own electrons and holes, was searched.", "structures_and_vibrations": "B3LYP-D4 in PySCF, in a C-PCM continuum of water with SMD's radii (but at least 2 Å for metals), then converged the lowest candidates, followed each saddle downhill to both its ends by relaxations in short steps, and gave the vibrations, by differences of its forces. Its basis is def2-SVP on H to F, and def2-TZVP on heavier atoms without the main groups' f functions, with diffuse functions on N, chalcogens and halogens. Every structure, vibration and energy here is from DFT or beyond. ", "energies": "Final energies are single points by PySCF, in the def2-TZVPD basis with density fitting, in SMD's continuum of water at 25 °C, with SMD18's radii for Br and I and at least 2 Å for each metal. Elements past Kr have def2's scalar-relativistic core potentials, and there is no other relativity, no spin–orbit coupling and no counterpoise correction. The second continuum is C-PCM, with 1.2 times the van der Waals radii (1.32 Å for H, and at least 2.4 Å for metals) and no surface tensions. The values in a vacuum are on the same structures. There most ions with two or more negative charges don't bind their last electrons, which only the basis holds in. CCSD(T) is a composite estimate of its basis limit in a vacuum, with ωB97M-V's solvation energy added: Hartree–Fock in quadruple zeta, MP2's correlation extrapolated from triple and quadruple zeta (both by PySCF), and Psi4's DLPNO-CCSD(T) less its local MP2 in triple zeta, with its normal cut-offs, but for a tight one on pairs and looser ones on triples. The bases are jun-cc-pV(n+d)Z for H, B to F and Al to Cl, cc-pwCVnZ for the d block, and aug-cc-pwCVnZ less its highest diffuse shell for the heavier p block, with core potentials from Cu on. The d block's outer cores and the heavier p block's d shells are correlated, and other cores are frozen. On 14 small reactions of ours, the local approximation was 0.014 eV (0.6% of their mean size) from canonical CCSD(T) on average, and at most 0.04 eV (3%), and bound every complex a little too weakly.", "charges_and_bond_orders": "Charges, Wiberg's bond orders (both in intrinsic atomic orbitals) and frontier levels are ωB97M-V's in SMD. Atoms are numbered by their lines in that point's own structure, and angles are in degrees.", "free_energies": "A free energy adds to each method's energy the zero-point and thermal terms of a rigid rotor and harmonic oscillator, with Grimme's free-rotor entropy for soft modes, at 1 mol/L. Each state is the lowest arrangement that was found for it, with no symmetry number or entropy of conformers, so values are for one bond. Changes of conformer and of hydrogen bonds, the moves of protons away from an intermediate's centre or within the reactants' and products' complexes, and a metal's uptake of water are all taken to be fast.", "barriers_and_rates": "The barrier is the largest rise in free energy along the path, from the separate reactants, their complex, or any intermediate that is reached before that rise's top. B3LYP-D4, with estimated thermal terms, judges which minima off the path are so reached. But where such a minimum seemed deep enough to raise the barrier, and its way in lay within about 30 kJ/mol of that top, ωB97M-V at 25 °C settles it for all methods. Every method's barrier is along the path that is lowest by ωB97M-V, which needn't be its own lowest. Rates are Eyring's, with no tunnelling or recrossing. The continuum is that of pure water at 25 °C at every temperature, which is a rough stand-in for a hot or concentrated bath, and its own entropy is counted in the energy. Bringing molecules together costs a gas's entropy here, so a barrier from the separate reactants probably grows too fast with temperature, by roughly 15 kJ/mol in 100 K, and these rates give no reliable activation energy."}, "known_errors": "These calculations missed their check against measurements, in every method. On 31 measured rates of molecules in water, ωB97M-V's barriers are 13 kJ/mol (17%) off on average, which is over a hundredfold in rate. It orders 49 of 53 clearly different pairs of molecules' rates rightly, but its differences are about as far off as the measured ones are large. Against 19 etch rates of Si, Ge and their compounds, each taken as one site's barrier, it's 27 kJ/mol (30%) off, and orders only 16 of 21 clear pairs rightly, so it doesn't predict selectivities. Its 22 activation energies are 30 kJ/mol (51%) too low on average. No molecule tested an oxidation, fluoride's attack on Si, or any bond of Si or Ge but Si–O, and nothing tested HfO₂, ZrO₂, a low-k film or any III–V compound but AlN. In our own tests, three new searches in place of the one, with an earlier and less thorough way of following them up, moved 102 barriers by 4 kJ/mol (6%) on average, 13 of them by over 10, and by at most 26. Converging and vibrating the structures again in a triple-zeta basis on every atom moved 21 smaller cases' barriers by 1.2 kJ/mol (1.4%) on average, and by at most 4. The forces leave out the grid's response. Adding it, on a finer grid, moved 34 structures' free energies by 0.3 kJ/mol on average (0.4% of a typical barrier), and by at most 3.", "separate_reactants": {"about": "The zero of every level is the cluster alone at 1 mol/L, and the etchant together with its waters at 1 mol/L, each in the continuum.", "cluster": {"centre": "Si2", "centre's_charge": 1.67, "centre's_neighbours": [{"atoms": "Si2–P5", "group": "PH₂, which leaves", "length_ang": 2.25, "bond_order": 0.91, "charge": -0.21}, {"atoms": "Si2–O1", "group": "OH", "length_ang": 1.644, "bond_order": 0.74, "charge": -0.92, "hydrogen_bonds_accepted": 0, "angle_from_the_leaving_atom": 110}, {"atoms": "Si2–O3", "group": "OH", "length_ang": 1.647, "bond_order": 0.73, "charge": -0.92, "hydrogen_bonds_accepted": 0, "angle_from_the_leaving_atom": 109}, {"atoms": "Si2–O4", "group": "OH", "length_ang": 1.64, "bond_order": 0.75, "charge": -0.91, "hydrogen_bonds_accepted": 0, "angle_from_the_leaving_atom": 117}], "highest_filled_eV": -9.519, "lowest_empty_eV": 0.674}, "etchant_with_its_waters": {"molecules": "F⁻ + 3 H₂O", "highest_filled_eV": -11.043, "imaginary_modes_counted_as_real_per_cm": ["44i"]}}, "mechanism": "associative: the centre takes a new group, and the bond breaks afterwards", "lowest_path_found": [{"point": "the reactants' complex", "molecules": "SiH₅PO₃ + F⁻ + 3 H₂O", "free_energy_at_25_C_kJ_per_mol": {"ωB97M-V": 11.5, "PBE0-D3(BJ)": 7.0, "r²SCAN-D4": 2.6, "LC-ωPBE-D3(BJ)": 15.1, "CCSD(T)": 14.5, "ωB97M-V in C-PCM": 2.3}, "energy_without_thermal_terms_by_ωB97M-V_kJ_per_mol": -61.4, "centre": "Si2", "centre's_charge": 1.63, "centre's_neighbours": [{"atoms": "Si2–P5", "group": "PH₂, which leaves", "length_ang": 2.255, "bond_order": 0.9, "charge": -0.21}, {"atoms": "Si2–O1", "group": "OH", "length_ang": 1.636, "bond_order": 0.78, "charge": -0.96, "hydrogen_bonds_accepted": 0, "angle_from_the_leaving_atom": 106}, {"atoms": "Si2–O3", "group": "OH", "length_ang": 1.641, "bond_order": 0.76, "charge": -0.95, "hydrogen_bonds_accepted": 0, "angle_from_the_leaving_atom": 104}, {"atoms": "Si2–O4", "group": "OH", "length_ang": 1.646, "bond_order": 0.75, "charge": -0.95, "hydrogen_bonds_accepted": 0, "angle_from_the_leaving_atom": 115}], "imaginary_modes_counted_as_real_per_cm": ["16i"]}, {"point": "saddle 1", "what": "Between the two ends of its descents, Si2–F6 forms.", "unstable_mode_per_cm": "126i", "that_mode_mostly_changes": ["Si2–F6"], "free_energy_at_25_C_kJ_per_mol": {"ωB97M-V": 34.0, "PBE0-D3(BJ)": 40.5, "r²SCAN-D4": 32.9, "LC-ωPBE-D3(BJ)": 42.1, "CCSD(T)": 38.5, "ωB97M-V in C-PCM": 35.1}, "energy_without_thermal_terms_by_ωB97M-V_kJ_per_mol": -40.1, "centre": "Si2", "centre's_charge": 1.64, "centre's_neighbours": [{"atoms": "Si2–P5", "group": "PH₂, which leaves", "length_ang": 2.264, "bond_order": 0.87, "charge": -0.22}, {"atoms": "Si2–O1", "group": "OH", "length_ang": 1.663, "bond_order": 0.72, "charge": -0.92, "hydrogen_bonds_accepted": 0, "angle_from_the_leaving_atom": 119}, {"atoms": "Si2–O3", "group": "OH", "length_ang": 1.66, "bond_order": 0.72, "charge": -0.92, "hydrogen_bonds_accepted": 0, "angle_from_the_leaving_atom": 116}, {"atoms": "Si2–O4", "group": "OH", "length_ang": 1.685, "bond_order": 0.66, "charge": -0.94, "hydrogen_bonds_accepted": 0, "angle_from_the_leaving_atom": 103}, {"atoms": "Si2–F6", "group": "F", "length_ang": 2.22, "bond_order": 0.2, "charge": -0.67, "hydrogen_bonds_accepted": 2, "angle_from_the_leaving_atom": 80}]}, {"point": "intermediate 1", "what": "an adduct", "molecules": "SiH₅PO₃F⁻ + 3 H₂O", "free_energy_at_25_C_kJ_per_mol": {"ωB97M-V": 24.9, "PBE0-D3(BJ)": 30.7, "r²SCAN-D4": 22.7, "LC-ωPBE-D3(BJ)": 33.1, "CCSD(T)": 25.7, "ωB97M-V in C-PCM": 18.4}, "energy_without_thermal_terms_by_ωB97M-V_kJ_per_mol": -57.0, "centre": "Si2", "centre's_charge": 1.66, "centre's_neighbours": [{"atoms": "Si2–P5", "group": "PH₂, which leaves", "length_ang": 2.287, "bond_order": 0.83, "charge": -0.27}, {"atoms": "Si2–O1", "group": "OH", "length_ang": 1.769, "bond_order": 0.53, "charge": -0.87, "hydrogen_bonds_accepted": 2, "angle_from_the_leaving_atom": 93}, {"atoms": "Si2–O3", "group": "OH", "length_ang": 1.693, "bond_order": 0.67, "charge": -0.89, "hydrogen_bonds_accepted": 1, "angle_from_the_leaving_atom": 117}, {"atoms": "Si2–O4", "group": "OH", "length_ang": 1.685, "bond_order": 0.7, "charge": -0.92, "hydrogen_bonds_accepted": 0, "angle_from_the_leaving_atom": 123}, {"atoms": "Si2–F6", "group": "F", "length_ang": 1.764, "bond_order": 0.45, "charge": -0.67, "hydrogen_bonds_accepted": 0, "angle_from_the_leaving_atom": 88}]}, {"point": "saddle 2", "what": "Between the two ends of its descents, Si2–P5 breaks.", "unstable_mode_per_cm": "127i", "that_mode_mostly_changes": ["Si2–P5"], "free_energy_at_25_C_kJ_per_mol": {"ωB97M-V": 32.7, "PBE0-D3(BJ)": 34.6, "r²SCAN-D4": 29.0, "LC-ωPBE-D3(BJ)": 48.2, "CCSD(T)": 32.4, "ωB97M-V in C-PCM": 22.2}, "energy_without_thermal_terms_by_ωB97M-V_kJ_per_mol": -36.7, "centre": "Si2", "centre's_charge": 1.87, "centre's_neighbours": [{"atoms": "Si2–P5", "group": "PH₂, which leaves", "length_ang": 2.921, "bond_order": 0.31, "charge": -0.56}, {"atoms": "Si2–O1", "group": "OH", "length_ang": 1.658, "bond_order": 0.72, "charge": -0.92, "hydrogen_bonds_accepted": 0, "angle_from_the_leaving_atom": 84}, {"atoms": "Si2–O3", "group": "OH", "length_ang": 1.636, "bond_order": 0.77, "charge": -0.94, "hydrogen_bonds_accepted": 0, "angle_from_the_leaving_atom": 87}, {"atoms": "Si2–O4", "group": "OH", "length_ang": 1.659, "bond_order": 0.72, "charge": -0.92, "hydrogen_bonds_accepted": 0, "angle_from_the_leaving_atom": 84}, {"atoms": "Si2–F6", "group": "F", "length_ang": 1.654, "bond_order": 0.54, "charge": -0.64, "hydrogen_bonds_accepted": 0, "angle_from_the_leaving_atom": 177}]}, {"point": "intermediate 2", "what": "an intermediate with the bond broken and a new group on the centre", "molecules": "SiH₃O₃F + H₂P⁻ + 3 H₂O", "free_energy_at_25_C_kJ_per_mol": {"ωB97M-V": 7.9, "PBE0-D3(BJ)": 5.3, "r²SCAN-D4": -1.9, "LC-ωPBE-D3(BJ)": 23.1, "CCSD(T)": 5.4, "ωB97M-V in C-PCM": -6.9}, "energy_without_thermal_terms_by_ωB97M-V_kJ_per_mol": -59.7, "centre": "Si2", "centre's_charge": 1.98, "centre's_neighbours": [{"atoms": "Si2–P5", "group": "PH₂, which leaves", "length_ang": 3.948, "bond_order": 0, "charge": -0.64}, {"atoms": "Si2–O1", "group": "OH", "length_ang": 1.621, "bond_order": 0.78, "charge": -0.95, "hydrogen_bonds_accepted": 0, "angle_from_the_leaving_atom": 100}, {"atoms": "Si2–O3", "group": "OH", "length_ang": 1.625, "bond_order": 0.78, "charge": -0.95, "hydrogen_bonds_accepted": 0, "angle_from_the_leaving_atom": 50}, {"atoms": "Si2–O4", "group": "OH", "length_ang": 1.622, "bond_order": 0.78, "charge": -0.95, "hydrogen_bonds_accepted": 0, "angle_from_the_leaving_atom": 77}, {"atoms": "Si2–F6", "group": "F", "length_ang": 1.617, "bond_order": 0.6, "charge": -0.6, "hydrogen_bonds_accepted": 0, "angle_from_the_leaving_atom": 152}]}, {"point": "saddle 3", "what": "Between the two ends of its descents, H10 moves from O1 to P5.", "unstable_mode_per_cm": "1106i", "that_mode_mostly_changes": ["O1–H10", "P5–H10"], "free_energy_at_25_C_kJ_per_mol": {"ωB97M-V": 14.2, "PBE0-D3(BJ)": 8.9, "r²SCAN-D4": -3.0, "LC-ωPBE-D3(BJ)": 27.0, "CCSD(T)": 12.1, "ωB97M-V in C-PCM": 0.8}, "energy_without_thermal_terms_by_ωB97M-V_kJ_per_mol": -41.1, "centre": "Si2", "centre's_charge": 1.96, "centre's_neighbours": [{"atoms": "Si2–P5", "group": "PH₂, which leaves", "length_ang": 3.969, "bond_order": 0, "charge": -0.48}, {"atoms": "Si2–O1", "group": "OH", "length_ang": 1.607, "bond_order": 0.84, "charge": -0.98, "hydrogen_bonds_accepted": 1, "angle_from_the_leaving_atom": 42}, {"atoms": "Si2–O3", "group": "OH", "length_ang": 1.628, "bond_order": 0.77, "charge": -0.95, "hydrogen_bonds_accepted": 0, "angle_from_the_leaving_atom": 86}, {"atoms": "Si2–O4", "group": "OH", "length_ang": 1.625, "bond_order": 0.78, "charge": -0.95, "hydrogen_bonds_accepted": 0, "angle_from_the_leaving_atom": 155}, {"atoms": "Si2–F6", "group": "F", "length_ang": 1.634, "bond_order": 0.58, "charge": -0.61, "hydrogen_bonds_accepted": 0, "angle_from_the_leaving_atom": 90}], "other_changing_bonds": [{"atoms": "O1–H10", "length_ang": 1.197, "bond_order": 0.43}, {"atoms": "P5–H10", "length_ang": 1.78, "bond_order": 0.49}]}, {"point": "the products' complex", "molecules": "SiH₂O₃F⁻ + H₃P + 3 H₂O", "free_energy_at_25_C_kJ_per_mol": {"ωB97M-V": -52.9, "PBE0-D3(BJ)": -43.4, "r²SCAN-D4": -55.2, "LC-ωPBE-D3(BJ)": -39.9, "CCSD(T)": -54.4, "ωB97M-V in C-PCM": -58.1}, "energy_without_thermal_terms_by_ωB97M-V_kJ_per_mol": -112.4, "centre": "Si2", "centre's_charge": 1.92, "centre's_neighbours": [{"atoms": "Si2–P5", "group": "PH₃, which leaves", "length_ang": 4.094, "bond_order": 0, "charge": 0.05}, {"atoms": "Si2–O1", "group": "OH", "length_ang": 1.65, "bond_order": 0.72, "charge": -0.93, "hydrogen_bonds_accepted": 0}, {"atoms": "Si2–O3", "group": "O", "length_ang": 1.577, "bond_order": 0.99, "charge": -1.09, "hydrogen_bonds_accepted": 2}, {"atoms": "Si2–O4", "group": "OH", "length_ang": 1.639, "bond_order": 0.74, "charge": -0.95, "hydrogen_bonds_accepted": 0}, {"atoms": "Si2–F6", "group": "F", "length_ang": 1.643, "bond_order": 0.57, "charge": -0.62, "hydrogen_bonds_accepted": 0}]}], "barrier": {"at_25_C_kJ_per_mol": {"ωB97M-V": 34.0, "PBE0-D3(BJ)": 40.5, "r²SCAN-D4": 32.9, "LC-ωPBE-D3(BJ)": 48.2, "CCSD(T)": 38.5, "ωB97M-V in C-PCM": 35.1}, "range_over_the_methods_kJ_per_mol": 15.3, "that_range_as_percent_of_ωB97M-V's_barrier": 45, "by_ωB97M-V_it_runs": "from the separate reactants to saddle 1", "its_parts_by_ωB97M-V_kJ_per_mol": {"energy_in_a_vacuum": -121.6, "the_continuum": 81.5, "zero_point_energy": 15.2, "thermal_enthalpy": -3.9, "minus_T_times_entropy": 62.8}, "the_same_rise_by_the_structures'_B3LYP-D4_kJ_per_mol": 48.4}, "rates": [{"celsius": 25, "barrier_by_ωB97M-V_kJ_per_mol": 34.0, "log10_of_the_rate_per_second_with_1_mol_per_L_of_etchant": {"ωB97M-V": 6.8, "PBE0-D3(BJ)": 5.7, "r²SCAN-D4": 7.0, "LC-ωPBE-D3(BJ)": 4.3, "CCSD(T)": 6.1, "ωB97M-V in C-PCM": 6.6}, "log10_of_the_dilute_rate_constant_from_the_separate_reactants_by_ωB97M-V_L_per_mol_s": 6.8}, {"celsius": 80, "barrier_by_ωB97M-V_kJ_per_mol": 45.3, "log10_of_the_rate_per_second_with_1_mol_per_L_of_etchant": {"ωB97M-V": 6.2, "PBE0-D3(BJ)": 5.2, "r²SCAN-D4": 6.3, "LC-ωPBE-D3(BJ)": 4.1, "CCSD(T)": 5.5, "ωB97M-V in C-PCM": 6.0}}], "net_reaction": {"about": "That bond's reaction with the neutral reagent, between separate molecules in the continuum with no explicit water, each at 1 mol/L but for water, which is pure. Against eight measured equilibria, ωB97M-V's net reactions are 28 kJ/mol (109%) too favourable for the four in which HF replaces a borate's OH, and 6 (47%) off on average for the rest. Against the NBS tables (Wagman et al., J. Phys. Chem. Ref. Data 11, Suppl. 2, 1982), ωB97M-V in SMD hydrates a lone HF 14 kJ/mol (43%) too weakly, and a water 4 kJ/mol (16%) too strongly, which by itself makes the side with HF too high.", "smiles": "F + O[Si](O)(O)P >> O[Si](O)(O)F + P", "free_energy_at_25_C_kJ_per_mol": {"ωB97M-V": -132.1, "PBE0-D3(BJ)": -116.1, "r²SCAN-D4": -130.3, "LC-ωPBE-D3(BJ)": -121.5, "CCSD(T)": -130.9, "ωB97M-V in C-PCM": -135.2}, "energy_without_thermal_terms_by_ωB97M-V_kJ_per_mol": -124.1}, "starts_in_the_search": 8906, "series": ["Si(OH)₃ bound to a dopant, in which what changes is the group that leaves", "Si(OH)₃–PH₂ with each etchant"], "structures_ang": {"the separate cluster": ["O 1.069 0.463 -1.525", "Si 0.269 0.329 -0.095", "O -0.552 1.698 0.315", "O 1.518 0.201 0.961", "P -1.183 -1.387 -0.182", "H 0.553 0.509 -2.344", "H -1.423 1.864 -0.079", "H 1.319 0.126 1.906", "H -0.172 -2.386 -0.179", "H -1.397 -1.416 1.223"], "the reactants' complex": ["O 1.055 -0.734 -1.100", "Si 0.332 -1.447 0.183", "O -1.165 -2.026 -0.157", "O 0.184 -0.379 1.425", "P 1.541 -3.294 0.645", "F 1.037 1.801 -1.249", "O 1.660 1.881 1.259", "O -2.931 -0.111 -0.842", "O -1.504 2.198 -0.949", "H 1.045 0.272 -1.190", "H 0.784 0.413 1.446", "H 1.498 1.939 0.275", "H 2.624 -2.580 1.227", "H 0.896 -3.561 1.884", "H -1.853 -1.349 -0.407", "H 2.616 1.760 1.358", "H -3.285 -0.254 -1.733", "H -2.413 0.736 -0.903", "H -0.520 2.062 -1.061", "H -1.600 2.675 -0.111"], "saddle 1": ["O -2.555 0.415 0.416", "Si -1.276 1.475 0.333", "O -0.642 2.024 1.767", "O -2.101 2.903 -0.015", "P 0.164 1.304 -1.405", "F -0.149 -0.334 0.951", "O -0.272 -2.570 -0.424", "O 2.562 -2.584 -0.438", "O 2.478 -0.197 1.085", "H -2.276 -0.493 0.608", "H -0.100 1.348 2.201", "H -2.587 2.912 -0.851", "H -0.167 -0.015 -1.799", "H -0.664 1.936 -2.372", "H -0.271 -1.717 0.083", "H -0.607 -2.333 -1.302", "H 2.661 -1.752 0.076", "H 1.587 -2.680 -0.508", "H 1.486 -0.208 1.054", "H 2.729 0.565 0.541"], "intermediate 1": ["O 0.269 -0.825 -0.515", "Si -0.900 0.417 -0.984", "O -1.306 0.578 0.651", "O -1.738 -0.681 -1.949", "P 0.728 1.799 -1.804", "F -2.078 1.672 -1.371", "O 0.242 0.061 2.885", "O 2.397 -0.111 1.041", "O -0.271 -2.537 1.583", "H 0.637 -1.298 -1.275", "H -1.963 1.274 0.800", "H -2.486 -0.279 -2.414", "H 1.545 0.827 -2.438", "H 0.084 2.230 -2.993", "H 1.116 0.046 2.442", "H -0.361 0.289 2.139", "H 1.657 -0.351 0.426", "H 2.695 0.759 0.738", "H -0.142 -1.864 2.278", "H -0.123 -2.007 0.763"], "saddle 2": ["O -2.059 0.611 -2.150", "Si -0.577 1.353 -2.202", "O 0.770 0.425 -2.182", "O -0.467 2.966 -1.834", "P -0.675 1.025 0.699", "F -0.602 1.592 -3.839", "O 2.105 -0.790 -0.166", "O 0.769 -2.923 0.911", "O -0.884 -1.592 2.650", "H -2.316 0.315 -1.265", "H 1.146 0.035 -1.355", "H -0.469 3.123 -0.877", "H 0.577 1.609 1.043", "H -1.435 2.161 1.110", "H 1.358 -3.524 1.393", "H 1.638 -1.566 0.237", "H 0.188 -2.517 1.603", "H 2.268 -0.189 0.577", "H -0.462 -1.387 3.499", "H -0.872 -0.729 2.147"], "intermediate 2": ["O 2.170 0.884 0.186", "Si 1.075 2.043 -0.107", "O 0.542 2.128 -1.640", "O -0.151 2.049 0.955", "P -1.698 -0.098 -1.927", "F 1.905 3.415 0.097", "O 1.669 -1.715 -0.042", "O -0.979 -1.883 0.614", "O -0.507 -0.031 2.571", "H 1.951 -0.085 0.073", "H -0.206 1.482 -1.873", "H 1.771 -2.019 -0.957", "H -1.754 -0.812 -3.160", "H -3.023 0.417 -2.033", "H 0.316 -0.300 3.008", "H 0.719 -1.879 0.180", "H -1.368 -1.421 -0.195", "H -1.479 -2.707 0.723", "H -0.705 -0.757 1.929", "H -0.249 1.288 1.596"], "saddle 3": ["O 0.149 0.351 -0.133", "Si -0.983 -0.704 0.303", "O -0.788 -2.225 -0.243", "O -2.487 -0.271 -0.136", "P 2.980 -0.497 0.216", "F -0.955 -0.803 1.933", "O -3.046 2.358 -0.192", "O -0.411 2.938 -0.586", "O 1.549 -3.475 0.330", "H 1.303 0.066 0.012", "H 0.060 -2.702 -0.047", "H -2.123 2.692 -0.339", "H 3.464 0.381 1.225", "H 3.636 0.164 -0.859", "H 2.191 -2.728 0.312", "H -3.309 2.712 0.672", "H -0.145 1.988 -0.452", "H -0.198 3.133 -1.511", "H 1.844 -4.072 -0.376", "H -2.730 0.695 -0.127"], "the products' complex": ["O -0.721 -1.441 1.577", "Si 0.066 -0.025 1.263", "O 0.106 0.427 -0.247", "O 1.504 -0.223 2.024", "P -3.575 -1.153 -0.230", "F -0.742 1.102 2.142", "O -0.190 -1.296 -2.240", "O 3.555 1.288 1.075", "O 2.187 1.660 -1.239", "H -1.593 -1.531 1.144", "H -3.995 0.195 -0.356", "H 3.637 2.145 1.520", "H -4.881 -1.700 -0.136", "H -3.427 -1.382 -1.623", "H -1.131 -1.521 -2.270", "H 2.264 0.339 1.725", "H -0.104 -0.661 -1.469", "H 3.150 1.492 0.190", "H 2.520 1.108 -1.963", "H 1.371 1.176 -0.888"]}, "run_times": ["search by a learned potential (OrbMol-v2) plus a model of solvation, 2 runs (10 to 20 atoms): 170 to 910 s each on 16 vCPUs (AMD EPYC, Intel Xeon).", "convergence of saddles, with the descents to their ends, by B3LYP-D4 in C-PCM water, in PySCF, 3 runs (20 atoms): 362 to 400 s each on 8 vCPUs (AMD EPYC, Intel Xeon).", "relaxation of the lowest candidates by B3LYP-D4 in C-PCM water, in PySCF, 4 runs (20 atoms): 218 to 595 s each on 8 vCPUs (AMD EPYC).", "vibrations by B3LYP-D4 in C-PCM water, in PySCF, 7 runs (20 atoms): 263 to 566 s each on 16 vCPUs (AMD EPYC, Intel Xeon).", "search by a learned potential (OrbMol-v2) plus a model of solvation, 4 runs (2 to 10 atoms): 11 to 146 s each on 4 vCPUs (AMD EPYC).", "relaxation of the lowest candidates by B3LYP-D4 in C-PCM water, in PySCF, 5 runs (2 to 10 atoms): 12 to 149 s each on 4 vCPUs (AMD EPYC, Intel Xeon).", "vibrations by B3LYP-D4 in C-PCM water, in PySCF, 5 runs (2 to 10 atoms): 7 to 134 s each on 4 vCPUs (AMD EPYC, Intel Xeon).", "def2-TZVPD single points in PySCF, in four functionals in SMD water, and in ωB97M-V also in C-PCM and a vacuum, 12 runs (2 to 20 atoms): 11 to 581 s each on 4 vCPUs (AMD EPYC, Intel Xeon)."]}